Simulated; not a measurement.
{"film": "amorphous In–Ga–Zn oxide (In:Ga:Zn = 3:1:1)", "defect": "an oxygen vacancy", "method": "Plane-wave PAW DFT in VASP 6.6.1, with the potentials In_d, Ga_d_GW, Zn, O and H, at 450 eV, in a periodic amorphous cell of about 72 metal atoms, made self-consistent at the one k-point (¼, ¼, ¼). Each run begins with a rough one in PBEsol, which in a charged cell gives a BRMIX warning, as it starts from neutral atoms. Every run is a single point at a structure that r²SCAN relaxed in our DFT code, in a cell that a learned potential had quenched. A defect's structure is a minimum from a search about one site. It needn't be the lowest there, nor its charge the stable one. The cell has one defect for about 100 O, and a uniform background cancels any charge. Its O are matched to the perfect film's by the least movement, which also names any vacant site, and a distance from the defect is from the nearest of that site and its H. The O K edge is the absorption of X-rays by one O's 1s electron, in the dipole approximation, as the mean of three polarisations. The cell is made self-consistent, without spin, with a whole 1s electron or half of one taken from that O and from the cell, in the meta-GGA r²SCAN or LAK. With that density held, the empty levels are found at four special k-points. A line's energy is its level, plus the cost in total energy of the whole hole in the same functional, plus one constant for each method, which puts crystalline ZnO's highest peak at 537.6 eV, the median of seven published spectra, which span 1.1 eV. Lines are Gaussians, 1 eV wide at half height, and there are no vibrations or excitations of a second electron. Everything is for 528 to 548 eV. The edge is where the cross-section first reaches 0.25 Mb, the mean energy is weighted by it, and a peak is a maximum that stands out by 3% of the highest. An initial-state shift is the depth of r²SCAN's 1s level with no hole, less the mean in the perfect cell. For that, the levels of the half of the atoms that lie furthest from the defect are aligned with the perfect cell's. The O is the hydroxyl's, or at a vacancy the one within 4 Å whose level the vacancy changes most, up or down. It's compared with the O at the same site of the perfect film. A film's spectrum would be the mean over all its O. The initial-state shifts aren't corrected for the charged defect's periodic images or background. In, Ga and Zn count as bonded to O within 2.65, 2.35 and 2.5 Å, and to H within 2.45, 2.2 and 2.25, and H to O within 1.3.", "film's_making": "The film is modelled by 8 cubic, periodic and stoichiometric cells of 168 atoms, with no surface and no hydrogen of their own. A learned potential cooled each from a melt, at 10 K/ps from 1,900 to 700 K, at no pressure. r²SCAN relaxed the cells to zero pressure, though a cube keeps a shear stress of about 1 GPa, and aged them: it put a vacancy (neutral, and +2) or a proton at each O, or a hydride beside each metal atom, relaxed, undid that and relaxed again, and kept any form that was over 0.04 eV lower with no O–O or metal–metal bond. A wider search can still find lower ones. A sputtered or ALD film isn't made so, and its structure may differ.", "known_errors": "At three sites in r²SCAN with a whole hole, a 3×3×3 mesh in place of the four k-points changed the cross-section by 1% on average, and moved the edge and peaks by at most 0.1 eV, though a faint peak can come or go. No larger cell was tried, and no second code has repeated a spectrum.", "lab_check": "Six measured peaks of crystalline β-Ga₂O₃, In₂O₃ and Mg(OH)₂ were compared with our nearest ones. On the scale that we had fixed beforehand, from the highest peaks of ZnO and MgO, r²SCAN's with a whole hole were 1.0 eV off on average, or 30% of the peaks' spacing, which misses our bar of 15%. That matched different peaks of MgO, so after seeing the spectra we set the scale here on ZnO alone. On it the miss is 0.5 eV (15%) with a whole hole in either functional, which is no fresh test. Half a hole does as well on the oxides, but gives no separate first peak in the hydroxide. The heights weren't checked, and we found no measured spectrum of a film like these or of a defect.", "series": "O K edges: oxygen vacancies in amorphous In–Ga–Zn oxide (In:Ga:Zn = 3:1:1)", "cell": {"name": "cell 5, site 117", "atoms_with_no_defect": "In42 Ga14 Zn14 O98", "side_Å": 13.07, "film's_density_g/cm³": 6.27}, "charge": "+2", "metals_about_the_vacant_site_in_the_perfect_film": "In3", "atoms_within_4_Å_of_the_defect_or_described_below,_by_their_numbers_in_this_cell,_xyz_in_Å": "the vacant site: 0.00 0.00 0.00; In 12: 0.85 -2.04 0.02; In 28: 1.96 1.44 0.32; O 135: 0.73 -1.43 -2.09; O 157: 2.61 -0.61 -0.44; O 103: -1.96 1.44 -1.30; O 70: 1.64 0.76 2.17; O 98: -0.88 -2.44 1.23; O 123: 0.51 3.04 0.04; O 100: -3.01 -0.88 -0.05; In 3: -2.85 1.15 0.64; O 86: -2.15 0.25 2.44; O 115: 1.73 -2.21 1.97; Ga 54: -2.21 -1.53 2.30; In 7: -2.82 -0.58 -2.07; Zn 56: -1.10 3.23 -1.06; Ga 43: 2.66 -1.38 -2.25; In 10: 0.00 0.04 -3.84; O 147: -2.07 2.77 1.79; O 73: 2.93 2.25 -1.31", "O": "atom 135", "is": "the most changed O within 4 Å", "neighbours_(and_how_many_O_each_metal_has)": "Ga at 1.94 Å (4 O), Zn at 2.06 Å (4 O), In at 2.20 Å (5 O), In at 2.40 Å (5 O)", "from_the_defect_Å": 2.63, "in_the_perfect_film": "Ga at 1.89 Å (4 O), Zn at 2.03 Å (4 O), In at 2.23 Å (5 O), In at 2.39 Å (6 O)", "moved_from_there_Å": 0.28, "initial-state_shift_in_r²SCAN_eV": 0.86, "of_which_the_change_from_the_perfect_film_eV": 0.66, "absorption_in_the_perfect_film": {"cross-section_in_Mb_at_every_0.5_eV_from_528_eV": {"r²SCAN, whole hole": "0.00 0.00 0.00 0.00 0.00 0.01 0.04 0.16 0.42 0.78 0.92 0.88 0.92 0.84 0.70 0.69 0.61 0.50 0.55 0.75 0.82 0.77 0.74 0.70 0.63 0.54 0.53 0.55 0.55 0.52 0.45 0.37 0.33 0.32 0.31 0.27 0.27 0.29 0.32 0.32 0.30", "r²SCAN, half a hole": "0.00 0.00 0.00 0.00 0.01 0.04 0.10 0.23 0.44 0.72 0.91 0.94 0.92 0.85 0.85 0.79 0.65 0.61 0.73 0.84 0.87 0.90 0.92 0.92 0.82 0.72 0.67 0.67 0.72 0.67 0.54 0.46 0.43 0.39 0.34 0.32 0.34 0.37 0.37 0.36 0.35", "LAK, whole hole": "0.00 0.00 0.00 0.00 0.00 0.01 0.05 0.19 0.48 0.81 0.88 0.82 0.90 0.80 0.67 0.67 0.59 0.48 0.54 0.71 0.76 0.73 0.72 0.69 0.61 0.53 0.52 0.55 0.54 0.52 0.45 0.36 0.31 0.31 0.30 0.27 0.26 0.28 0.31 0.31 0.30"}, "peaks_in_eV_(and_Mb)": {"r²SCAN, whole hole": "533.0 (0.92), 534.1 (0.93), 537.9 (0.82)", "r²SCAN, half a hole": "533.6 (0.94), 539.2 (0.93), 542.1 (0.72)", "LAK, whole hole": "532.8 (0.89), 534.0 (0.90), 537.9 (0.77), 541.6 (0.55)"}, "edge_eV": {"r²SCAN, whole hole": 531.71, "r²SCAN, half a hole": 531.57, "LAK, whole hole": 531.63}, "mean_energy_eV": {"r²SCAN, whole hole": 538.4, "r²SCAN, half a hole": 538.63, "LAK, whole hole": 538.37}}, "absorption_with_the_defect": {"cross-section_in_Mb_at_every_0.5_eV_from_528_eV": {"r²SCAN, whole hole": "0.00 0.00 0.00 0.00 0.01 0.08 0.17 0.28 0.54 0.80 0.86 0.90 1.02 0.97 0.75 0.66 0.63 0.52 0.47 0.56 0.66 0.67 0.63 0.57 0.52 0.48 0.46 0.48 0.48 0.45 0.44 0.42 0.39 0.35 0.34 0.34 0.34 0.32 0.33 0.36 0.37", "r²SCAN, half a hole": "0.00 0.00 0.00 0.00 0.03 0.12 0.24 0.38 0.59 0.78 0.84 0.94 1.12 1.05 0.93 0.90 0.75 0.59 0.62 0.73 0.77 0.77 0.73 0.71 0.69 0.62 0.59 0.59 0.56 0.57 0.55 0.50 0.44 0.41 0.40 0.39 0.37 0.37 0.40 0.42 0.42", "LAK, whole hole": "0.00 0.00 0.00 0.00 0.03 0.12 0.19 0.30 0.60 0.82 0.82 0.86 0.96 0.91 0.72 0.65 0.60 0.49 0.45 0.54 0.62 0.63 0.61 0.55 0.50 0.45 0.45 0.47 0.46 0.44 0.44 0.43 0.39 0.35 0.33 0.34 0.33 0.31 0.32 0.36 0.37"}, "peaks_in_eV_(and_Mb)": {"r²SCAN, whole hole": "534.1 (1.03), 538.3 (0.67)", "r²SCAN, half a hole": "534.1 (1.13), 538.3 (0.77)", "LAK, whole hole": "534.1 (0.97), 538.4 (0.63), 541.6 (0.47)"}, "edge_eV": {"r²SCAN, whole hole": 531.4, "r²SCAN, half a hole": 531.06, "LAK, whole hole": 531.36}, "mean_energy_eV": {"r²SCAN, whole hole": 538.28, "r²SCAN, half a hole": 538.36, "LAK, whole hole": 538.24}}, "change_from_the_perfect_film_eV": {"edge": {"r²SCAN, whole hole": -0.32, "r²SCAN, half a hole": -0.51, "LAK, whole hole": -0.27}, "mean energy": {"r²SCAN, whole hole": -0.12, "r²SCAN, half a hole": -0.26, "LAK, whole hole": -0.13}}, "run_times": ["r²SCAN ground state, with core levels and field gradients, in VASP, 2 runs (167 to 168 atoms): 805 to 1,169 s each on 16 vCPUs (AMD EPYC).", "r²SCAN single point with a core hole, and its absorption at that density, in VASP, 2 runs (167 to 168 atoms): 1,965 to 2,248 s each on 16 vCPUs (AMD EPYC, Intel Xeon).", "r²SCAN single point with half a core hole, and its absorption at that density, in VASP, 2 runs (167 to 168 atoms): 2,008 to 2,578 s each on 16 vCPUs (AMD EPYC, Intel Xeon).", "LAK single point with a core hole, and its absorption at that density, in VASP, 2 runs (167 to 168 atoms): 2,780 to 3,678 s each on 16 vCPUs (AMD EPYC, Intel Xeon).", "LAK ground state, with core levels and field gradients, in VASP, 2 runs (167 to 168 atoms): 598 to 1,102 s each on 16 vCPUs (AMD EPYC)."]}